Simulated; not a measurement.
{"formula": "HoPO4", "space_group": "I4_1/amd", "property": "phonon spectrum", "method": {"name": "harmonic phonons by finite displacements in r²SCAN", "program": "Our DFT code for the forces and phonopy 4.13 for the interpolation, with our own scripts for the force constants and sums", "known_error": "In our tests of r²SCAN on insulators without moments, the highest optical frequency at Γ, without any longitudinal shift, was typically 1.3% from the measured one (91 crystals) and the entropy at 298 K 1.2% (62), with nine in ten within about 6 and 4%, but one soft polar mode was 30% too low."}, "notes": ["The force constants are from frozen waves at 4 distinct wavevectors, on a superlattice that is at least 11 Å across.", "The LO–TO splitting is from Born charges and ε∞ found by perturbation theory in our DFT code with r²SCAN.", "The optical frequencies at Γ are without the shift of the longitudinal modes.", "The sums over the modes are given whether or not the crystal survives to each temperature, and leave out anharmonicity and thermal expansion.", "The sums also lack the part of the 4f electrons that are held in the core.", "An instability between the calculated wavevectors could be missed, as could a weak one to a uniform strain.", "The Debye temperature is that of a Debye spectrum with the same mean frequency, and can lie far from the usual one, which rests on the sound waves.", "The dispersion's lines are in the reciprocal axes of the conventional cell, and run from Γ up to the wave that doubles the primitive cell. A point with * is interpolated, which is least sure for the lowest branches, and can make a real mode imaginary. At ζ = 0 the longitudinal modes have their shift for that direction.", "Wavevectors q are in the reciprocal axes of the conventional cell.", "Our tests of these vibrations against measurement had no crystal with a partly filled 4f shell in the core.", "The remaining notes are on the crystal's structure and ground state.", "Ho is calculated as trivalent, with its 4f electrons held in the core, so their moment and levels are left out. Its PAW file is pslibrary's, regenerated with an added f projector that was set by agreement with VASP.", "The gap in r²SCAN is usually too narrow, but the 4f levels that are left out, above all Pr's and Tb's, can really lie inside a wide gap, and make the real one narrower still."], "caution": "The crystal's structure or ground state is in some doubt; see the notes after the results.", "structure": {"origin_choice": 2, "cell": {"a": 6.862, "c": 5.993}, "sites": [["Ho", "4a", 0, 0.75, 0.125], ["P", "4b", 0, 0.25, 0.375], ["O", "16h", 0, 0.0746, 0.2146]], "relaxed_in": "r²SCAN", "starting_structure": "a measured one from the Crystallography Open Database"}, "values": {"has_imaginary_modes": false, "highest_frequency_cm-1": 1189, "optical_frequencies_at_gamma_cm-1": [118, 133, 133, 143, 186, 186, 202, 202, 235, 269, 300, 300, 308, 327, 339, 339, 416, 485, 514, 514, 558, 574, 574, 630, 654, 986, 991, 991, 1000, 1021, 1021, 1061, 1063], "highest_longitudinal_frequency_at_gamma_cm-1": 1189, "frequencies_at_zone_boundary_cm-1": {"q = (0, 0, 1)": [60, 60, 119, 119, 150, 150, 197, 197, 214, 214, 217, 217, 286, 286, 307, 307, 320, 320, 363, 363, 512, 512, 526, 526, 580, 580, 649, 649, 983, 983, 988, 988, 1039, 1039, 1108, 1108], "q = (1/2, 0, 1/2)": [82, 121, 122, 129, 157, 159, 174, 188, 197, 203, 212, 236, 285, 300, 300, 312, 329, 343, 350, 390, 493, 516, 521, 547, 552, 566, 659, 678, 985, 985, 1000, 1016, 1018, 1022, 1058, 1164], "q = (1/2, 1/2, 0)": [105, 105, 125, 125, 146, 146, 183, 183, 210, 210, 222, 222, 284, 284, 311, 311, 312, 312, 374, 374, 526, 526, 541, 541, 560, 560, 647, 647, 986, 986, 1005, 1005, 1064, 1064, 1085, 1085]}, "dispersion_cm-1": {"(ζ, 0, 0)": {"ζ = 0": [0, 0, 0, 118, 133, 133, 143, 186, 186, 202, 235, 269, 269, 300, 300, 308, 327, 339, 354, 416, 485, 514, 532, 558, 574, 574, 630, 654, 986, 991, 1000, 1021, 1021, 1061, 1063, 1122], "ζ = 1/2*": [44, 90, 125, 137, 138, 140, 167, 193, 203, 206, 223, 237, 278, 287, 302, 309, 319, 324, 353, 392, 511, 517, 532, 547, 561, 578, 642, 655, 984, 988, 991, 1018, 1030, 1058, 1080, 1114], "ζ = 1": [60, 60, 119, 119, 150, 150, 197, 197, 214, 214, 217, 217, 286, 286, 307, 307, 320, 320, 363, 363, 512, 512, 526, 526, 580, 580, 649, 649, 983, 983, 988, 988, 1039, 1039, 1108, 1108]}, "(ζ, ζ, 0)": {"ζ = 0": [0, 0, 0, 118, 133, 133, 143, 186, 186, 202, 235, 269, 269, 300, 300, 308, 327, 339, 354, 416, 485, 514, 532, 558, 574, 574, 630, 654, 986, 991, 1000, 1021, 1021, 1061, 1063, 1122], "ζ = 1/4*": [68, 76, 90, 129, 130, 148, 149, 194, 197, 201, 228, 253, 273, 294, 302, 304, 330, 332, 348, 403, 502, 525, 540, 546, 559, 572, 638, 652, 983, 995, 996, 1015, 1044, 1063, 1063, 1113], "ζ = 1/2": [105, 105, 125, 125, 146, 146, 183, 183, 210, 210, 222, 222, 284, 284, 311, 311, 312, 312, 374, 374, 526, 526, 541, 541, 560, 560, 647, 647, 986, 986, 1005, 1005, 1064, 1064, 1085, 1085]}, "(0, 0, ζ)": {"ζ = 0": [0, 0, 0, 118, 133, 133, 143, 186, 186, 202, 202, 235, 300, 300, 308, 327, 339, 339, 377, 416, 485, 514, 514, 558, 574, 574, 654, 664, 986, 991, 991, 1000, 1021, 1021, 1063, 1189], "ζ = 1/2*": [80, 80, 117, 117, 149, 162, 175, 179, 179, 208, 208, 243, 291, 300, 300, 309, 338, 348, 348, 398, 492, 517, 517, 522, 565, 565, 661, 677, 991, 992, 998, 998, 1017, 1017, 1050, 1178], "ζ = 1": [60, 60, 119, 119, 150, 150, 197, 197, 214, 214, 217, 217, 286, 286, 307, 307, 320, 320, 363, 363, 512, 512, 526, 526, 580, 580, 649, 649, 983, 983, 988, 988, 1039, 1039, 1108, 1108]}}, "density_of_states": {"bin_width_cm-1": 100, "percent_of_modes": [4, 21, 14, 16, 2, 15, 6, 0, 0, 7, 12, 3]}, "mean_frequency_cm-1": 481, "mean_frequency_by_element_cm-1": {"Ho": 148, "P": 655, "O": 521}, "debye_temperature_of_the_mean_frequency_K": 923, "widest_gap_cm-1": 300, "branch_groups": [{"branches": 20, "range_cm-1": [0, 416], "kinetic_energy_percent": {"O": 60, "Ho": 30, "P": 10}}, {"branches": 6, "range_cm-1": [485, 580], "kinetic_energy_percent": {"O": 83, "P": 16}}, {"branches": 2, "range_cm-1": [630, 678], "kinetic_energy_percent": {"O": 73, "P": 27}}, {"branches": 8, "range_cm-1": [978, 1189], "kinetic_energy_percent": {"O": 69, "P": 31}}], "zero_point_energy_meV_per_atom": 89.5, "vibrational_free_energy_meV_per_atom": {"50 K": 89, "100 K": 88, "200 K": 81, "298 K": 67, "600 K": -7, "1000 K": -156}, "vibrational_entropy_J_per_K_mol_atoms": {"50 K": 0.9, "100 K": 3.8, "200 K": 10.5, "298 K": 16.4, "600 K": 29.8, "1000 K": 41.5}, "isochoric_heat_capacity_J_per_K_mol_atoms": {"50 K": 2.2, "100 K": 6.7, "200 K": 12.8, "298 K": 16.5, "600 K": 21.6, "1000 K": 23.6}, "isochoric_specific_heat_at_298_K_J_per_g_K": 0.38, "mean_on_site_force_constant_N_per_m": {"Ho": 266, "P": 1015, "O": 347}, "rms_displacement_along_one_axis_at_298_K_Å": {"Ho": 0.059, "P": 0.058, "O": 0.08}, "rms_displacement_along_one_axis_at_0_K_Å": {"Ho": 0.029, "P": 0.037, "O": 0.055}, "rms_displacement_by_axis_at_298_K_Å": {"Ho": {"c": 0.051, "perpendicular to c": 0.063}, "P": {"c": 0.049, "perpendicular to c": 0.062}, "O": {"c": 0.068, "perpendicular to c": 0.085}}}, "measured": ["The measured heat capacity is 17.02 J/(K·mol of atoms), at 298 K, by adiabatic calorimetry (assessed by Gysi et al., Chemical Geology, 2021).", "The measured highest Raman-active phonon that isn't an LO mode is 1057 cm⁻¹, the highest Raman-active mode, at room temperature, by Raman scattering (quoted by Barros de Oliveira, thesis, 2012).", "A measured heat capacity is at constant pressure, and so tends to lie above one at constant volume. It also includes any share of the spins and of the conduction electrons.", "A measured frequency includes anharmonicity, which a harmonic one leaves out, and a mode that the measurement doesn't see can lie higher.", "Measured: heat capacity 102.1 J/(mol K) (298.15 K, fit to adiabatic and scanning calorimetry).", "Measured: highest zone-centre phonon 1055 cm⁻¹ (295 K, micro-Raman)."], "ground_state": {"method": "r²SCAN", "program": "our DFT code", "energy_above_hull_meV_per_atom": 0, "magnetic_order_without_4f_moments": "none"}, "notes_on_the_results": {"notes": ["The zone's boundary is listed only where a wave doubles the cell. The softest mode there has 75% of its kinetic energy on Ho and 16% on O, and moves the atoms mostly perpendicular to c. Ho moves furthest.", "The remaining notes are on the crystal's structure and ground state.", "Learned potentials relaxed some other structures of this formula and put them higher, and DFT didn't calculate them, so one may still be lower."]}, "run_times": {"this_property": ["Our DFT code, r²SCAN single point, 28 runs: from 8 s (12 atoms, 4×4×4 k-mesh) to 51 s (24 atoms, 32 k-points) on 4 vCPUs (Intel Xeon), summing to 16 min.", "Our DFT code, r²SCAN DFPT permittivity and Born charges with their ground state (12 atoms, 4×4×4 k-mesh): 92 s on 4 vCPUs (Intel Xeon).", "phonopy, phonon spectrum and thermal properties from given force constants (12 atoms): 2 s on 4 vCPUs (AMD EPYC).", "phonopy, phonon density of states from given force constants (12 atoms): 3 s on 4 vCPUs (AMD EPYC).", "phonopy, phonon dispersion from given force constants (12 atoms): 1 s on 4 vCPUs (AMD EPYC).", "Together these used 72 vCPU-minutes."]}}